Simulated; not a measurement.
{"formula": "TlMnF6", "space_group": "P-1", "property": "band gap", "method": {"name": "HSE06, without phonons or spin–orbit coupling, but for the values that name the coupling", "program": "dft", "known_error": "In our tests on 44 magnetic insulators of 3d metals, HSE06 missed the measured gap, mostly an edge of absorption, by 0.7 eV on average, and was usually too wide."}, "notes": ["Whether the gap is direct is judged in the zone of the magnetic cell, which is twice as large as the crystal's primitive cell and folds its bands.", "Excitations within a partly filled d shell can absorb light far below this gap.", "That is with the moments along c, and is only an estimate, since a magnet's band edges may be other states in the two methods.", "The remaining notes are on the crystal's structure and ground state.", "r²SCAN+U can choose the wrong magnetic order, or give one to a crystal that really has none."], "values": {"band_gap_eV": 3.25, "gap_type": "direct", "least_direct_gap_eV": 3.25, "band_gap_with_spin_orbit_eV": 3.26, "sizes_of_the_largest_moments_within_atomic_spheres_μB": {"Mn": 3.3}}, "structure": {"cell": {"a": 5.066, "b": 5.15, "c": 5.579, "alpha": 65.61, "beta": 63.41, "gamma": 62.55}, "sites": [["Tl", "1a", 0, 0, 0], ["Mn", "1h", 0.5, 0.5, 0.5], ["F", "2i", 0.1334, 0.4138, 0.7327], ["F", "2i", 0.2565, 0.8905, 0.2524], ["F", "2i", 0.4257, 0.7273, 0.7242]], "relaxed_in": "r²SCAN+U (U = 1.7 eV on Mn)", "starting_structure": "a calculated one from the Alexandria database"}, "ground_state": {"method": "r²SCAN+U", "program": "dft", "energy_above_hull_meV_per_atom": 24, "band_gap_eV": 1.66, "band_gap_with_spin_orbit_eV": 1.67, "magnetic_order": "antiferromagnetic"}, "notes_on_the_results": {"notes": ["The gap with spin–orbit coupling is HSE06's, plus the 0.01 eV that the coupling adds to the gap in r²SCAN+U on this structure."]}, "run_times": {"this_property": ["HSE06 single point with band energies (16 atoms, 32 k-points, bands at 1 k-point, spin-polarised): 74 s on 16 vCPUs (Intel Xeon)."]}}